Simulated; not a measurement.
{"formula": "CrVO4", "space_group": "C2/m", "property": "surface energy and band edges", "of": {"face": "(0 1 0)", "termination": "2 O (out of 6 O), with Cr at 0.23 Å, half a plane of V at 0.87 Å, 4 O (out of 6 O) at 1.71 Å and Cr2V2O4 at 3.07 Å beneath it as cut"}, "method": {"name": "r²SCAN+U (U = 1 eV on Cr and 1 eV on V) on a slab, with HSE06 for the band edges that are marked so", "program": "dft", "known_error": "Magnets with a gap are untested, and on ten faces of other crystals ionisation energies were on average 0.8 eV too low in r²SCAN and 0.4 eV off in HSE06, and up to 1.7 and 1.1 too low. No slab in those tests had a U."}, "notes": ["The slab was started in the crystal's magnetic order, and no other was tried at the face.", "The band edges are the crystal's own, and leave out the face's states in the gap.", "The moments are sizes, for each element's outermost atoms, however deep those lie. Each is within a sphere whose radius is about 0.4 of its atom's shortest bond, so a change in that bond at the face changes the value by that alone.", "The cut isn't flat, but goes round some atoms.", "The cut breaks 12.5 Cr–O (2.00 to 2.06 Å) bonds per nm², for the two new faces together.", "With a U, the d or f electrons at a face may have several states, and no other was sought.", "The slab is bare and stoichiometric. A learned potential (PET-OMat) chose its cut and starting positions, from which r²SCAN+U relaxed it, with its middle held. A reconstruction may have been missed.", "The remaining notes are on the crystal's structure and ground state.", "A real form can lie above another if it is made at high pressure or temperature. DFT can also misrank two forms, as r²SCAN puts rutile above anatase, and hcp Co above bcc.", "In our tests on oxides, the gap in r²SCAN with a U missed measured ones by 0.5 eV on average, and was about as often too wide as too narrow.", "r²SCAN+U can choose the wrong magnetic order, or give one to a crystal that really has none."], "values": {"surface_energy_J_per_m2": 0.93, "ionisation_energy_eV": 6.77, "electron_affinity_eV": 4.36, "ionisation_energy_hse06_eV": 7.73, "electron_affinity_hse06_eV": 4.02, "gap_at_face_eV": 1.73, "filled_surface_states_above_valence_top_eV": 0.46, "empty_surface_states_below_conduction_bottom_eV": 0.22, "tensile_surface_stress_averaged_over_directions_N_per_m": 1.1, "outer_atoms_move_out_from_slab_middle_A": {"O": 0.02}, "moment_within_spheres_of_topmost_atoms_μB": {"Cr": 2.21}, "their_moment_within_spheres_in_the_crystal_μB": {"Cr": 2.34}}, "structure": {"cell": {"a": 9.802, "b": 8.846, "c": 6.821, "beta": 107.36}, "sites": [["Cr", "4g", 0, 0.1796, 0], ["Cr", "4i", 0.2024, 0, 0.3575], ["V", "4h", 0, 0.2514, 0.5], ["V", "4i", 0.2743, 0, 0.8986], ["O", "4i", 0.1395, 0, 0.0408], ["O", "4i", 0.2069, 0, 0.6401], ["O", "8j", 0.0456, 0.153, 0.2996], ["O", "8j", 0.1347, 0.3402, 0.0274], ["O", "8j", 0.1447, 0.3535, 0.6107]], "relaxed_in": "r²SCAN+U (U = 1 eV on Cr and 1 eV on V)", "starting_structure": "a measured one from the Crystallography Open Database", "slab": {"atoms": 240, "thickness_A": 22.1, "surface_cell": {"a": 9.8, "b": 13.64, "gamma": 107.4}}}, "ground_state": {"method": "r²SCAN+U", "program": "dft", "energy_above_hull_meV_per_atom": 12, "magnetic_order": "antiferromagnetic"}, "notes_on_the_results": {"notes": ["The remaining notes are on the crystal's structure and ground state.", "The crystal lies 12 meV per atom above another structure of this formula, a measured one (COD 1537316) in space group Cmcm."]}, "run_times": {"this_property": ["The learned potential PET-OMat, first guess at the structure, which DFT may not use (48 atoms): 8 s on 4 vCPUs (AMD EPYC).", "The learned potential PET-OMat, screening and relaxations of candidate slabs, 5 runs: from 8 s (at most 96 atoms) to 26 min (at most 200 atoms, 8 faces) on 16 vCPUs, summing to 42 min.", "r²SCAN+U relaxation in a fixed cell, 5 runs (spin-polarised, cell with vacuum): from 1.8 min (96 atoms, 6 k-points, 4 steps) to 9.2 min (240 atoms, 4 k-points, 5 steps) on 16 vCPUs (Intel Xeon), summing to 20 min.", "r²SCAN+U relaxation in a fixed cell (48 atoms, 9 k-points, spin-polarised, cell with vacuum, 5 steps): 5 s on one H100 GPU.", "r²SCAN+U single point (96 atoms, 8 k-points, spin-polarised, cell with vacuum): 6 s on one H100 GPU.", "r²SCAN+U single point (48 atoms, 32 k-points, spin-polarised): 1.8 min on 4 vCPUs (Intel Xeon Platinum 8375C).", "r²SCAN+U single point, 11 runs (spin-polarised): from 18 s (48 atoms, 4 k-points, cell with vacuum) to 7.4 min (240 atoms, 6 k-points, cell with vacuum) on 16 vCPUs, summing to 26 min.", "r²SCAN+U single point with band energies, 4 runs (spin-polarised): from 18 s (48 atoms, 16 k-points, bands at 1 k-point) to 15 min (240 atoms, 6 k-points, bands at 14 k-points, cell with vacuum) on 16 vCPUs (Intel Xeon), summing to 24 min.", "HSE06 single point with band energies (48 atoms, 16 k-points, bands at 1 k-point, spin-polarised): 70 s on 32 vCPUs (AMD EPYC).", "HSE06 single point, 3 runs (spin-polarised, cell with vacuum): from 88 s (48 atoms, 4 k-points) to 11 min (144 atoms, 2 k-points) on 16 vCPUs (Intel Xeon), summing to 17 min.", "Together these used 35 vCPU-hours and 11 s of an H100.", "These runs were for 3 cuts of its faces together."]}}